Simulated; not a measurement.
{"formula": "Pb2CoPuO8", "space_group": "P2/m", "property": "refractive index and optical absorption", "method": {"name": "r²SCAN by independent particles, moved to HSE06's gap, without excitons, local fields, phonons or spin–orbit coupling", "program": "dft", "known_error": "In our test on pyrite, in which so large a shift was set by d levels, this method put the edge of absorption over 1 eV too high."}, "notes": ["Spin–orbit coupling, which is left out, splits a partly filled f shell, and may change the gap and this spectrum markedly.", "The onsets share the error of HSE06's gap. We have no test on such magnets, and in our tests on four magnetic dioxides of actinides HSE06 missed the measured gap by 0.3 eV on average.", "The remaining notes are on the crystal's structure and ground state.", "A partly filled 5f shell has several states in r²SCAN, and a calculation can end in one that is up to 0.1 eV per atom above the lowest, with another gap and another ranking of the magnetic orders. An order of the 5f electrons can distort a crystal far more here than it really does: in our tests it strained a cubic one by 3.5%.", "r²SCAN puts the filled 5f levels of plutonium too high and the empty ones too low, so the real gap may be much wider than r²SCAN's, as it was by 1.5 to 2 eV in our tests of three dioxides.", "With spin–orbit coupling a gap in r²SCAN is usually too narrow, so it needn't be nearer the real one than the gap without.", "r²SCAN can choose the wrong magnetic order, or give one to a crystal that really has none."], "caution": "Some of these results are doubtful; see the notes after them.", "structure": {"cell": {"a": 4.863, "b": 6.437, "c": 4.952, "beta": 90.41}, "sites": [["Pb", "2i", 0, 0.2373, 0], ["Co", "1g", 0.5, 0, 0.5], ["Pu", "1h", 0.5, 0.5, 0.5], ["O", "2m", 0.2272, 0, 0.7959], ["O", "2n", 0.2051, 0.5, 0.8254], ["O", "4o", 0.3096, 0.2324, 0.3317]], "relaxed_in": "r²SCAN", "starting_structure": "a calculated one from the Alexandria database"}, "values": {"refractive_index_at_long_wavelengths": 2.44, "electronic_permittivity": 5.97, "refractive_index_at_589_nm": 2.62, "refractive_index_at_589_nm_by_polarisation": {"at 41° from a": 2.45, "at 41° from c": 2.53, "along b": 2.87}, "birefringence_at_long_wavelengths": 0.348, "birefringence_at_589_nm": 0.419, "abbe_number": null, "onset_of_direct_absorption_at_1_per_μm_eV": 2.73, "onset_above_band_gap_eV": 0.32, "onset_of_direct_absorption_at_10_per_μm_eV": 3.16, "direct_absorption_at_589_nm_per_μm": 0, "efficiency_of_an_ideal_solar_cell_0.5_μm_thick_by_direct_absorption_percent": 8.2}, "ground_state": {"method": "r²SCAN", "program": "dft", "energy_above_hull_meV_per_atom": 126, "magnetic_order": "antiferromagnetic"}, "notes_on_the_results": {"notes": ["The shift to HSE06's gap, of 1.77 eV, is probably set by d or f levels. It would then be false for the other transitions, and this spectrum far from the real one.", "Every transition is moved up by 1.77 eV, which makes the least direct gap 2.48 eV, as in HSE06. The band gap in HSE06 is 2.41 eV, and without phonons nothing is absorbed between the two.", "The transition across r²SCAN's least direct gap is weak: its Kane energy 2|p|²/m is 0.01 eV, as a mean over polarisations. The first transition at that point whose mean Kane energy is 1 eV or more lies 2.77 eV higher.", "Some polarisation reaches 1 per μm at 2.66 eV, and at 2.83 eV all of them do, a spread of 0.17 eV. The first polarisation lies along b and the last at 38° from a, 90° apart.", "Up to 9 eV, the mean ε₂, smoothed by 0.1 eV, has peaks of 5.7 at 3.6 eV and 6.8 at 6.0 eV.", "The mean index rises by 0.2005 from 656 to 486 nm, for an Abbe number of 8.1, which doesn't count, since the crystal absorbs at or near those wavelengths.", "Sunlight (AM1.5G) offers 7.4 mA/cm² above the band gap of 2.41 eV, of which a film 500 nm thick on a mirror, with no reflection at its front, absorbs 4.2 by direct transitions. With only the radiative loss of a perfect absorber with that gap, a film's efficiency would be 8.2%. That is as uncertain as the absorption near the edge.", "The shift exceeds the gap that it corrects, so the strength of the absorption near the edge is uncertain. Where that absorption is strong, the index is uncertain too, even at long wavelengths. In a magnet one shift for all transitions is crude, and those within an ion's own shell, which colour many such crystals, are missing. With Pb and Pu, spin–orbit coupling could lower the edge by anything from almost nothing to about 1.2 eV, and no value from this spectrum is corrected for that. If p, d or f levels of Pb and Pu form a band edge, spin–orbit coupling mixes them, which can brighten a weak or forbidden transition, though not one that parity forbids, and can shrink the spread between polarisations. r²SCAN misplaces the f levels of Pu, so the transitions from or to them are unreliable.", "If this gap lies between the filled and the empty d levels of Co, HSE06 may overstate it, since in pyrite it sets such levels over 1 eV farther apart than GW does (Zhang and Jiang, 2021, Front. Chem. 9, 747972). The onsets would then be too high, and the index too low.", "The remaining notes are on the crystal's structure and ground state.", "The crystal's relaxation began in space group Cmmm with 12 atoms in the primitive cell, and didn't keep that symmetry.", "The ground state's moments on plutonium are the spins alone, without the orbital moments that spin–orbit coupling brings. The real moments on plutonium, and their order, may be quite different, or they may vanish."]}, "run_times": {"this_property": ["HSE06 single point with band energies, 2 runs (24 atoms, 30 k-points, bands at 7 k-points, spin-polarised): 6.0 to 6.2 min each on 16 vCPUs (AMD EPYC).", "PBEsol+U single point, 2 runs (24 atoms, 12 k-points, spin-polarised): 34 to 68 s each on 4 vCPUs (Intel Xeon).", "PBEsol+U search for the lowest filling of the orbitals (24 atoms, 12 k-points, spin-polarised, light settings): 13 min on 4 vCPUs (Intel Xeon).", "r²SCAN single point with independent-particle optics, 2 runs (24 atoms, 120 k-points, spin-polarised): 2.8 min (1 k-point for the optics, 65 empty bands) and 46 min (103 empty bands, k·p interpolation between the k-points) on 16 vCPUs (Intel Xeon).", "Together these used 17 vCPU-hours."]}}